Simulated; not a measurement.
{"formula": "LaAl3", "space_group": "P6_3/mmc", "property": "plasma frequency and Fermi velocity", "method": {"name": "r²SCAN", "program": "The DFT code and BoltzTraP2 26.3.1", "known_error": "In our tests on 28 metals, its plasma frequencies missed the measured ones by 13% in the median and were mostly too high, most of all in the magnets Fe and FeSn, at 1.7 and 2.6 times the measured."}, "notes": ["The remaining notes are on the crystal's structure and ground state.", "A crystal with this formula and space group has been made, but this one began from another, predicted structure, and needn't have the same arrangement of atoms."], "caution": "Some of these results are doubtful; see the notes after them.", "structure": {"cell": {"a": 5.684, "c": 18.103}, "sites": [["La", "2c", "1/3", "2/3", 0.25], ["La", "4f", "1/3", "2/3", 0.0385], ["Al", "2a", 0, 0, 0], ["Al", "2b", 0, 0, 0.25], ["Al", "2d", "1/3", "2/3", 0.75], ["Al", "12k", 0.1683, 0.3366, 0.6285]], "relaxed_in": "r²SCAN", "starting_structure": "a calculated one from the Alexandria database"}, "values": {"plasma_frequency_eV": null, "rms_fermi_velocity_1e5_m_per_s": null, "resistivity_times_mean_free_path_1e-16_ohm_m2": null}, "ground_state": {"method": "r²SCAN", "program": "dft", "energy_above_hull_meV_per_atom": 52, "magnetic_order": "none"}, "notes_on_the_results": {"notes": ["BoltzTraP2 interpolated the bands from 12544 irreducible k-points. The sums over the Fermi surface are at 300 K, without spin–orbit coupling. The plasma frequency is Drude's, unscreened. All electrons are taken to have one mean free path λ, which isn't calculated. Correlations that make electrons heavier are left out. The figures below failed a check, so they are only a guide, and aren't given as values.", "The plasma frequency is 3.04 eV in the ab plane and 3.81 along c, with a root mean square of 3.32. The root-mean-square velocity is 4.59 × 10⁵ m/s. On their own k-mesh, these sums have 0.42 states per eV and atom at the Fermi level.", "The resistivity times λ is 24.1 × 10⁻¹⁶ Ω m² in the ab plane and 21.0 along c, with a harmonic mean of 22.9.", "These figures aren't settled: between the two densest k-meshes that were used, the lowest, the middle and the highest plasma frequency differ by 0.03, 0.03 and 0.54 eV, and their root mean square by 7%.", "The remaining notes are on the crystal's structure and ground state.", "The crystal lies 52 meV per atom above another structure of this formula, one from the Materials Project in space group P6_3/mmc too but with its atoms arranged differently."]}, "run_times": {"this_property": ["r²SCAN single point with band energies, 29 runs (24 atoms, 147 k-points): from 10 s (bands at 57 k-points) to 2.1 min (bands at 1,141 k-points) on 16 vCPUs, summing to 32 min.", "BoltzTraP2, band interpolation and Boltzmann transport, 6 runs (24 atoms): from 3 s (9 bands, 20 irreducible k-points) to 24 s (10 bands, 1,600 irreducible k-points) on 4 vCPUs (Intel Xeon), summing to 53 s.", "BoltzTraP2, band interpolation and Boltzmann transport, 2 runs (24 atoms, 10 bands): 2.1 min (4,367 irreducible k-points) and 16 min (12,544 irreducible k-points) on 32 vCPUs (Intel Xeon).", "Together these used 18 vCPU-hours."]}}